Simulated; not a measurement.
{"fragment": "H2O", "formula": "H2O", "face": "hexagonal MoSi₂(10-11)", "about": "Part of a network of reactions for the thermal atomic layer deposition of MoSi2 on itself. The slab was cut from the crystal at rev-vdW-DF2's lattice (a = 4.612, c = 6.600 Å), and is 6.8 Å thick, with its lowest 45% of atoms held and Si outermost. In rev-vdW-DF2 it had the lowest surface energy, by only 0.7%, of 24 endings of 6 low-index faces that aren't polar, each in its smallest cell, at chemical potentials midway between those of the film's equilibria with its two neighbouring solids. In rev-vdW-DF2's tests of this slab with Cl, CO and an adatom, a finer k-mesh than the energies' moved an energy of adsorption by up to 0.02 eV (1.5%), a wider cell (where the site was the same) by 0.02 eV (1.3%), and more held layers by 0.03 eV (2.0%), where the percentages are of those energies' mean size. The solid MoSi2 of a cycle's reactions is the usual form, against which this one's static energy is +0.028 eV an atom in rev-vdW-DF2. The film is taken to be this form of the crystal, though it may grow in another, or be amorphous.", "method": "Plane-wave PAW DFT. rev-vdW-DF2 made the structures and vibrations, from starts that learned potentials proposed, and r²SCAN+rVV10, optB88-vdW and RPBE are single points on those structures. optB88-vdW is close kin to rev-vdW-DF2, so their agreement shows little, and RPBE has no dispersion, so it binds large fragments too weakly. A star marks what is adsorbed. Each fragment is alone in its cell on a clean face, where a film that grows is crowded and rough. Energies are electronic, with no zero-point energy unless they say so. The slab is Mo18Si42, with its lowest 27 atoms held, in a cell of 1.07 nm² by 22.5 Å, with a dipole correction. Its k-mesh is 2×2 shifted for structures and 3×3 for energies, which are extrapolated from a Gaussian smearing of 0.2 eV. Each energy had a search for lower electronic states. rev-vdW-DF2's also tested for a magnet, and the other methods have spin only where it found one. Free molecules and solids were relaxed in rev-vdW-DF2 too, in cells and meshes of their own, and each method has one cutoff for them and the slab. Atoms count as bonded within 1.22 times the sum of their covalent radii plus 0.1 Å, and hollows of different stacking aren't told apart. Wavenumbers are with the slab held still, so by the reduced mass the stretch of a bond to one of its atoms is too low, by up to about half where that atom is much the lighter.", "search": "The learned potential PET-MAD relaxed 32 starts, which were made by docking it at random sites. It then tried 16 changes to the lowest. Another learned potential relaxed 96 more starts. DFT relaxed 5 of the proposed structures.", "known_errors": ["Against 9 binding energies of H, O and small molecules on Ru, Rh and Ir, derived from measurements, the mean absolute error was 0.33 eV (29% of the mean size) in rev-vdW-DF2, 0.49 (43%) in r²SCAN+rVV10, 0.33 (29%) in optB88-vdW and 0.29 (25%) in RPBE. In rev-vdW-DF2, all of them were too strong. RPBE's error is mostly that of NH₃ and two alkanes, which it binds too weakly or not at all. In rev-vdW-DF2, 7 differences between them of over 0.2 eV (0.61 on average) were 25% off, and 100% had the right sign. So rev-vdW-DF2 missed our pass mark (0.2 eV and 25%, with differences under 50% off and 85% right in sign). Trends between faces are barely tested. No measured case had a halogen, a precursor or a large ligand, or was on Mo or a compound.", "A random 75 early fragments were searched again, about three times as hard and from another seed. In rev-vdW-DF2 that found a state over 0.1 eV lower (3% of a mean formation energy) in 6 of them, by at most 0.8 eV. The larger ones among them had had about 50 to 65 starts on PET-MAD, where later ones have 112."], "adsorption_energy_eV": {"reaction": "H2O(g) → H2O*", "rev-vdW-DF2": -0.41, "r²SCAN+rVV10": -0.52, "optB88-vdW": -0.38, "RPBE": -0.02, "range": "0.50 eV, 150% of their mean size (0.14 eV without RPBE)", "signs": "too near zero to tell"}, "desorption": {"about": "Whole, by detailed balance with an ideal gas, assuming that every collision sticks with no barrier, on 15 sites a nm². It may react sooner. The adsorbate's atoms vibrate harmonically on a rigid slab, with imaginary modes and those under 50 cm⁻¹ raised to that, which understates the entropy of what is loosely bound.", "°C": [200, 300, 400], "rev-vdW-DF2_zero_point_change_on_adsorbing_eV": 0.08, "free_energy_of_adsorption_at_10_Pa_eV": {"rev-vdW-DF2": [0.71, 0.93, 1.15], "r²SCAN+rVV10": [0.6, 0.82, 1.04], "optB88-vdW": [0.74, 0.96, 1.18]}, "log10_rate_constant_per_s": {"rev-vdW-DF2": [11.8, 12.4, 12.8], "r²SCAN+rVV10": [10.6, 11.4, 12.0], "optB88-vdW": [12.1, 12.7, 13.0], "range": [1.5, 1.3, 1.0]}, "unbound_at_this_structure_or_too_weakly_bound_for_a_rate_in": ["RPBE"]}, "in_rev-vdW-DF2": {"bonded": "O to 1 Si", "bonds_to_the_slab_Å": {"O1–Si(s)": [2.05]}, "own_bonds_Å": {"O1–H2": 0.99, "O1–H3": 0.99}, "bader_charge_e": -0.06, "bader_charges_e": {"O1": -1.21, "H2": 0.58, "H3": 0.57}, "work_function_eV": {"clean": 5.07, "with_it": 4.71}, "largest_move_of_a_slab_atom_Å": 0.09, "wavenumbers_cm-1": "91 151 204 211 642 724 1516 3294 3472", "poses_and_their_eV_above_it_on_the_structures_mesh": [["O to 1 Si", 0.0], ["O to 1 Si", 0.07], ["O to 1 Mo", 0.19]], "structure_Å": "O1 0.00 0.00 1.36; H2 0.98 0.03 1.40; H3 -0.31 0.94 1.43; Si(s) -0.45 -0.48 -0.58"}, "run_times": ["a search for a fragment's poses with the learned potential PET-MAD (63 atoms): 191 s on 16 vCPUs (AMD EPYC).", "relaxations with a learned potential, and not DFT (63 atoms): 19 s on one shared H100.", "rev-vdW-DF2 relaxation of a slab, 6 runs (60 to 63 atoms): 35 to 289 s each on 16 vCPUs (AMD EPYC, Intel Xeon).", "rev-vdW-DF2 single point on a slab, with a search for lower electronic states, 3 runs (60 to 63 atoms): 17 to 202 s each on 16 vCPUs (AMD EPYC, Intel Xeon).", "r²SCAN+rVV10 single point on a slab, with a search for lower electronic states, 2 runs (60 to 63 atoms): 61 to 132 s each on 16 vCPUs (AMD EPYC, Intel Xeon).", "optB88-vdW single point on a slab, with a search for lower electronic states, 2 runs (60 to 63 atoms): 36 to 101 s each on 16 vCPUs (Intel Xeon).", "RPBE single point on a slab, with a search for lower electronic states, 2 runs (60 to 63 atoms): 34 to 44 s each on 16 vCPUs (AMD EPYC, Intel Xeon).", "rev-vdW-DF2 force constants of an adsorbate by finite differences in the DFT code (63 atoms): 161 s on 16 vCPUs (AMD EPYC)."]}